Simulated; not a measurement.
{"formula": "ScCo2P2", "space_group": "I4/mmm", "property": "Bader charges", "method": {"name": "r²SCAN, with Bader's analysis of the density", "program": "our DFT code", "known_error": "In our tests on over 100 crystals, our DFT code's and VASP's mean charges of an element differed by 0.01 e in the median, and by about 0.3 e at most, in perchlorates, where our DFT code's match a calculation with all the electrons."}, "notes": ["A Bader charge is not an oxidation state: in a salt it's usually smaller, and in an alloy it also counts how the atoms share the space.", "Our own script averages the atoms' charges, and gives any maximum of the density on a bond between two like atoms of a non-metal or metalloid to those atoms.", "Electrons between the atoms, as in an electride, count as an atom's unless the density has a maximum there.", "The remaining notes are on the crystal's structure and ground state.", "r²SCAN puts the magnetic metals Cr, Fe and Co too low in energy beside many of their compounds, so one that has been made can seem unstable, most of all where that element is among its competing phases.", "r²SCAN can give a metal moments that are too large, or that the real one lacks, and can choose the wrong order."], "structure": {"cell": {"a": 3.731, "c": 9.099}, "sites": [["Sc", "2a", 0, 0, 0], ["Co", "4d", 0, 0.5, 0.25], ["P", "4e", 0, 0, 0.3768]], "relaxed_in": "r²SCAN", "starting_structure": "a calculated one from the Open Quantum Materials Database"}, "values": {"mean_charges_e": {"Sc": 1.63, "Co": -0.05, "P": -0.77}, "mean_basin_volumes_Å3": {"Sc": 10.4, "Co": 11.1, "P": 15.4}}, "ground_state": {"method": "r²SCAN", "program": "our DFT code", "energy_above_hull_meV_per_atom": 9, "magnetic_order": "antiferromagnetic"}, "repeats": [{"of": "Bader's analysis", "report": ["The program critic2 divided VASP's r²SCAN density of our DFT code's structure among the atoms by Bader's method.", "Bader charges, in e, as each element's mean: Sc +1.61, Co −0.04 and P −0.77."]}], "run_times": {"this_property": ["Our DFT code, r²SCAN single point with Bader charges (20 atoms, 392 k-points, spin-polarised): 62 s on 16 vCPUs (AMD EPYC)."]}}